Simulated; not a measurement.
{"formula": "Cr3SeI6Br", "space_group": "P3m1", "property": "effective masses", "method": {"name": "r²SCAN+U+rVV10 without spin–orbit coupling or phonons, as the bare bands' conductivity masses, averaged over each edge's carriers at 300 K", "program": "The DFT code and BoltzTraP2 26.3.1", "known_error": "We have no test on magnets, whose masses depend strongly on the functional and the U."}, "notes": ["A carrier's mass is the harmonic mean over directions.", "The distance to the next band is the least at one k-point, among the states within 0.1 eV of the edge.", "A density-of-states mass is that of one band with both spins which would hold as many carriers.", "Spin–orbit coupling on its heavy atoms can change the masses markedly.", "Spin–orbit coupling splits a degenerate valence top, and can make the holes' density-of-states mass lighter.", "The moments are held in their order, which a real crystal may have lost at 300 K. Another order, even of nearly the same energy, can halve or double a heavy mass.", "These masses can depend strongly on the U, and with the same U two codes differed by a quarter in one of our tests. Real carriers in such a crystal may hop as small polarons, which are left out.", "Coordinates of k are in the reciprocal axes of the conventional cell.", "The remaining notes are on the crystal's structure and ground state.", "In our tests on five chlorides and bromides, the gap in r²SCAN with a U was up to 1.5 eV too narrow.", "With spin–orbit coupling a gap in r²SCAN+U+rVV10 is usually too narrow, so it needn't be nearer the real one than the gap without.", "r²SCAN+U+rVV10 can choose the wrong magnetic order, or give one to a crystal that really has none."], "caution": "Some of these results are doubtful; see the notes after them.", "values": {"electron_mass_mₑ": 0.85, "electron_masses_by_direction_mₑ": {"in the ab plane": 0.68, "along c": 1.6}, "electron_density_of_states_mass_mₑ": 2.3, "effective_density_of_conduction_states_at_300_K_per_cm3": 8.9e+19, "conduction_bottom_at": "L", "distance_to_the_next_conduction_band_of_its_spin_eV": 0.03, "distance_to_the_conduction_bottom_of_the_other_spin_eV": 1.67, "hole_mass_mₑ": 1.8, "hole_masses_by_direction_mₑ": {"in the ab plane": 1.3, "along c": 7.8}, "hole_density_of_states_mass_mₑ": 3.3, "effective_density_of_valence_states_at_300_K_per_cm3": 1.5e+20, "valence_top_at": "near k = (0, 0, 0.26)", "distance_to_the_next_valence_band_of_its_spin_eV": 0.0, "distance_to_the_valence_top_of_the_other_spin_eV": 0.09}, "structure": {"cell": {"a": 7.745, "c": 6.482}, "sites": [["Cr", "3d", 0.1627, 0.8373, 0], ["Se", "1a", 0, 0, 0.1936], ["I", "3d", 0.4986, 0.5014, 0.2432], ["I", "3d", 0.8353, 0.1647, 0.7496], ["Br", "1b", "1/3", "2/3", 0.7872]], "relaxed_in": "r²SCAN+U+rVV10 (U = 1 eV on Cr)", "starting_structure": "a calculated one, made by putting other elements into a structure from the Materials Project or the Crystallography Open Database and relaxing it with the learned potential PET-OMat"}, "ground_state": {"method": "r²SCAN+U+rVV10", "program": "dft", "energy_above_hull_meV_per_atom": 34, "magnetic_order": "ferromagnetic", "kind_of_order_is_decided_in_this_method": false}, "notes_on_the_results": {"notes": ["Two bands of one spin meet at the valence top, to within 5 meV.", "HSE06 puts the valence top at Γ, so the holes' masses may differ from these.", "The gap of these bands, 0.81 eV, is well under HSE06's, 1.41, but HSE06 can overstate the gaps of such compounds, so either may be the nearer.", "The remaining notes are on the crystal's structure and ground state.", "The magnetic order is undecided, since the lowest states are too close to rank with confidence.", "The gap depends on the order: in r²SCAN+U+rVV10 and on the same k-points, another state, with opposed spins and no net moment, has a gap that is 0.19 eV wider."]}, "run_times": {"this_property": ["r²SCAN+U+rVV10 single point with band energies, 7 runs (11 atoms, 150 k-points, spin-polarised): from 19 s (bands at 1 k-point) to 2.3 min (bands at 320 k-points) on 16 vCPUs (Intel Xeon), summing to 9.1 min.", "BoltzTraP2, band interpolation and Boltzmann transport (11 atoms, 14 bands, 439 irreducible k-points): 23 s on 4 vCPUs (Intel Xeon).", "Together these used 2.4 vCPU-hours."]}}